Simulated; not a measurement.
{"formula": "Ba3Fe2InO8", "space_group": "P-3m1", "property": "altermagnetism and spin splitting", "method": {"name": "r²SCAN+U (U = 2.5 eV on Fe)", "program": "dft", "known_error": "Its classing of a given order agreed with a second analysis for all 137 antiferromagnets in our tests, so it is as sure as the calculated order and structure."}, "notes": ["The remaining notes are on the crystal's structure and ground state.", "In our tests on oxides, the gap in r²SCAN with a U missed measured ones by 0.5 eV on average, and was about as often too wide as too narrow.", "r²SCAN+U can choose the wrong magnetic order, or give one to a crystal that really has none."], "caution": "The crystal's structure or ground state is in some doubt; see the notes after the results.", "structure": {"cell": {"a": 5.861, "c": 7.47}, "sites": [["Ba", "1a", 0, 0, 0], ["Ba", "2d", "1/3", "2/3", 0.3448], ["Fe", "2d", "1/3", "2/3", 0.7815], ["In", "1b", 0, 0, 0.5], ["O", "2d", "1/3", "2/3", 0.0176], ["O", "6i", 0.1666, 0.8334, 0.6782]], "relaxed_in": "r²SCAN+U (U = 2.5 eV on Fe)", "starting_structure": "a calculated one from the Alexandria database"}, "values": {"is_altermagnet": false, "largest_spin_moment_within_a_sphere_μB": 3.43}, "ground_state": {"method": "r²SCAN+U", "program": "dft", "energy_above_hull_meV_per_atom": 74, "magnetic_order": "antiferromagnetic"}, "notes_on_the_results": {"notes": ["In the calculated order, spins are opposed in 2/3 of the Fe–Fe pairs at 4.70 Å and in 2/3 at 5.40 Å. The real crystal's pattern can be another.", "It isn't an altermagnet, since a translation takes one spin's atoms to the other's, which makes the two spins' bands the same at every k-point. None of the orders that were searched is one.", "The remaining notes are on the crystal's structure and ground state.", "In its magnetic order, a distortion strains the crystal by up to 1.1% and shifts atoms by up to 0.07 Å, which is averaged out in the structure that is given."]}}